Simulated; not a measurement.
{"formula": "Sc6FeBi2", "space_group": "P-62m", "property": "plasma frequency and Fermi velocity", "method": {"name": "r²SCAN", "program": "The DFT code and BoltzTraP2 26.3.1", "known_error": "In our tests on 28 metals, its plasma frequencies missed the measured ones by 13% in the median and were mostly too high, most of all in the magnets Fe and FeSn, at 1.7 and 2.6 times the measured."}, "notes": ["BoltzTraP2 interpolated the bands from 108 irreducible k-points. The sums over the Fermi surface are at 300 K, without spin–orbit coupling. The plasma frequency is Drude's, unscreened. All electrons are taken to have one mean free path λ, which isn't calculated. Correlations that make electrons heavier are left out.", "These are the figures of the magnetic order that is given, and can change much with that order.", "The remaining notes are on the crystal's structure and ground state.", "r²SCAN puts the magnetic metals Cr, Fe and Co too low in energy beside many of their compounds, so one that has been made can seem unstable, most of all where that element is among its competing phases.", "r²SCAN can give a metal moments that are too large, or that the real one lacks, and can choose the wrong order."], "caution": "The crystal's structure or ground state is in some doubt; see the notes after the results.", "values": {"plasma_frequency_eV": 1.73, "rms_fermi_velocity_1e5_m_per_s": 1.99, "resistivity_times_mean_free_path_1e-16_ohm_m2": 36.0, "lowest_plasma_frequency_eV": 1.68, "highest_plasma_frequency_eV": 1.82, "resistivity_times_mean_free_path_along_best_axis_1e-16_ohm_m2": 31.6, "resistivity_times_mean_free_path_along_worst_axis_1e-16_ohm_m2": 38.7, "spin_polarisation_of_current_percent": 31}, "structure": {"cell": {"a": 7.759, "c": 3.985}, "sites": [["Sc", "3f", 0.3849, 0, 0], ["Sc", "3g", 0.7674, 0, 0.5], ["Fe", "1a", 0, 0, 0], ["Bi", "2d", "1/3", "2/3", 0.5]], "relaxed_in": "r²SCAN", "starting_structure": "a calculated one, made by putting other elements into a structure from the Materials Project or the Crystallography Open Database and relaxing it with the learned potential PET-OMat"}, "ground_state": {"method": "r²SCAN", "program": "dft", "energy_above_hull_meV_per_atom": 11, "magnetic_order": "ferromagnetic", "kind_of_order_is_decided_in_this_method": false}, "notes_on_the_results": {"notes": ["The plasma frequency is 1.68 eV in the ab plane and 1.82 along c, with a root mean square of 1.73.", "The resistivity times λ is 38.7 × 10⁻¹⁶ Ω m² in the ab plane and 31.6 along c, with a harmonic mean of 36.0.", "The mean plasma frequency is 1.40 eV for the majority spin and 1.02 eV for the minority spin, which add in squares. In these sums the two spins have 0.55 and 0.12 states per eV and atom, with root-mean-square velocities of 1.77 and 2.80 × 10⁵ m/s. With one relaxation time, the current's spin polarisation is 31%, in favour of the majority spin.", "The remaining notes are on the crystal's structure and ground state.", "The magnetic order is undecided, since the lowest states are too close to rank with confidence."]}, "run_times": {"this_property": ["r²SCAN single point with band energies, 3 runs (9 atoms, 624 k-points, spin-polarised): from 28 s (bands at 49 k-points) to 56 s (bands at 320 k-points) on 16 vCPUs (AMD EPYC), summing to 2.1 min.", "BoltzTraP2, band interpolation and Boltzmann transport, 2 runs (9 atoms, 14 bands): 6 s (49 irreducible k-points) and 6 s (108 irreducible k-points) on 4 vCPUs (AMD EPYC).", "Together these used 34 vCPU-minutes."]}}